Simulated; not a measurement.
{"step": "Al(C2H5)(EtCp)* → Al(EtCp)* + C2H5*", "abbreviations": {"EtCp": "ethylcyclopentadienyl, C7H9"}, "face": "Ni₂Al₃(10-11)", "about": "Part of a network of reactions for the thermal atomic layer deposition of Ni2Al3 on itself. The slab was cut from the crystal at rev-vdW-DF2's lattice (a = 4.023, c = 4.895 Å), and is 8.5 Å thick, with its lowest 56% of atoms held and Al outermost. In rev-vdW-DF2 it had the lowest surface energy of 27 endings of 9 low-index faces that aren't polar, each in its smallest cell, at chemical potentials midway between those of the film's equilibria with its two neighbouring solids. In rev-vdW-DF2's tests of this slab with Cl, CO and an adatom, a finer k-mesh than the energies' moved an energy of adsorption by up to 0.01 eV (0.9%), a wider cell (where the site was the same) by 0.01 eV (0.9%), and more held layers by 0.04 eV (2.9%), where the percentages are of those energies' mean size.", "method": "Plane-wave PAW DFT in our DFT code. rev-vdW-DF2 made the structures and vibrations, from starts that learned potentials proposed, and r²SCAN+rVV10, optB88-vdW and RPBE are single points on those structures. optB88-vdW is close kin to rev-vdW-DF2, so their agreement shows little, and RPBE has no dispersion, so it binds large fragments too weakly. A star marks what is adsorbed. Each fragment is alone in its cell on a clean face, where a film that grows is crowded and rough. Energies are electronic, with no zero-point energy unless they say so. The slab is Al96Ni48, with its lowest 80 atoms held, in a cell of 1.93 nm² by 27.5 Å, with a dipole correction. Its k-mesh is 2×2 shifted for structures and 3×3 for energies, which are extrapolated from a Gaussian smearing of 0.2 eV. Each energy had a search for lower electronic states. rev-vdW-DF2's also tested for a magnet, and the other methods have spin only where it found one. Wavenumbers are with the slab held still, so by the reduced mass the stretch of a bond to one of its atoms is too low, by up to about half where that atom is much the lighter. Reactants and products are each at their lowest found, and apart, from runs that aren't among those timed here. Atoms count as bonded within 1.22 times the sum of their covalent radii plus 0.1 Å, and hollows of different stacking aren't told apart.", "search": "The learned potential PET-MAD began 18 scans and 40 guesses with the bonds half made, and refined the lowest, which it also tried at 24 other places. Another learned potential climbed from 32 copies of the lowest tops. A second search began from a low pose of Al(C2H5)(EtCp)* that DFT had relaxed, and DFT also tried pulling that apart. DFT tried 4 of the lowest paths, and a lower one may exist. Moves between sites and conformers are taken to be faster than the step. One calculator jumped between all these structures, which is the likely cause of any warning on its trajectory's energy.", "known_errors": ["Against 15 barriers of small molecules on Ru, Rh, Ir and NiAl, derived from measurements (three are those of functionals that match molecular beams, one of them RPBE), the mean absolute error was 0.41 eV (46% of the mean size) in rev-vdW-DF2, 0.50 (55%) in r²SCAN+rVV10, 0.35 (39%) in optB88-vdW and 0.16 (18%) in RPBE. On average rev-vdW-DF2 put the 7 from the gas 0.56 eV (77%) too low, the 5 splittings on the surface 0.29 eV (31%) too low and the 3 recombinations 0.28 eV (22%) too high. In rev-vdW-DF2, 29 differences between them of over 0.2 eV (0.87 on average) were 58% off, and 86% had the right sign. So rev-vdW-DF2 missed our pass mark (0.2 eV and 25%, with differences under 50% off and 85% right in sign). RPBE met it. Trends between faces are barely tested. No measured case had a halogen, a precursor or a large ligand, or was on Mo or a silicide.", "In all 26 whole reactions that were checked against tabulated enthalpies (of metal halides, carbonyls and RuO₄), all four methods put the way from the gaseous precursor to the film too far uphill, by a mean 1.6 to 1.9 eV a molecule (47% to 57% of the mean size). Their spread doesn't show this error, and how it's shared among the steps is unknown.", "A random 162 steps were searched again on PET-MAD alone, about three times as hard and from another seed. In rev-vdW-DF2 its top was over 0.1 eV lower (about 14% of a typical barrier) in 24, and that much higher in 11. Only 10 of the lower ones were converged saddles that lead to the products, and those were at most 0.5 eV lower.", "As a test of the program alone, VASP made r²SCAN+rVV10 single points on the same structures for 1099 steps of smaller fragments without spin. Its barriers differed from our DFT code's by a mean 0.004 eV (0.6% of their mean size), and by at most 0.03."], "outcome": "The top is a saddle that was converged on DFT's forces, with a negative curvature along its mode. DFT relaxations from its two sides gave the structures before and after it. Those could stop at 0.05 eV/Å, so either may be a shelf and no true minimum.", "top_above_the_reactants_eV": {"rev-vdW-DF2": 0.57, "r²SCAN+rVV10": 0.59, "optB88-vdW": 0.58, "RPBE": 0.49, "range": "0.10 eV, 18% of their mean size (0.02 eV without RPBE)"}, "reaction_energy_eV": {"rev-vdW-DF2": -0.19, "r²SCAN+rVV10": -0.18, "optB88-vdW": -0.19, "RPBE": -0.6, "range": "0.42 eV, 145% of their mean size (0.01 eV without RPBE)", "signs": "agree"}, "rates": {"about": "By transition-state theory, at kT/h over the highest in free energy of the top and the two sides, with no tunnelling, diffusion or count of equivalent paths. Where two fragments meet, a constant is per site, and is to be multiplied by both coverages. The adsorbate's atoms vibrate harmonically on a rigid slab, with imaginary modes and those under 50 cm⁻¹ raised to that, which understates the entropy of what is loosely bound.", "°C": [200, 300, 400], "forward": {"rev-vdW-DF2_zero_point_change_to_the_top_eV": 0.0, "rev-vdW-DF2_prefactor_over_the_top_at_300_°C_per_s": "1.6e+13", "log10_rate_constant_per_s": {"rev-vdW-DF2": [7.0, 8.1, 8.9], "r²SCAN+rVV10": [6.8, 8.0, 8.8], "optB88-vdW": [7.0, 8.1, 8.9], "RPBE": [7.9, 8.9, 9.5], "range": [1.1, 0.9, 0.7], "range_without_RPBE": [0.2, 0.1, 0.1]}}, "backward": {"rev-vdW-DF2_zero_point_change_to_the_top_eV": -0.03, "rev-vdW-DF2_prefactor_over_the_top_at_300_°C_per_s": "1.6e+12", "log10_rate_constant_per_s": {"rev-vdW-DF2": [4.4, 5.8, 6.8], "r²SCAN+rVV10": [4.4, 5.7, 6.7], "optB88-vdW": [4.4, 5.8, 6.8], "RPBE": [1.0, 2.9, 4.3], "range": [3.4, 2.9, 2.5], "range_without_RPBE": [0.0, 0.1, 0.1]}}}, "in_rev-vdW-DF2": {"apart": {"Al(C2H5)(EtCp)*": "Al to 4 Al; C to 1 Al (×3)", "Al(EtCp)*": "Al to 4 Al", "C2H5*": "C to 1 Al"}, "along_the_path": {"before": {"eV_against_the_top_on_the_structures_mesh": -0.09, "parting_Al1–C2_Å": 2.13, "bonded": "Al to 4 Al; C to 1 Al"}, "top": {"eV_against_the_top_on_the_structures_mesh": 0.0, "parting_Al1–C2_Å": 2.64, "bonded": "Al to 4 Al; C to 1 Al"}, "after": {"eV_against_the_top_on_the_structures_mesh": -0.03, "parting_Al1–C2_Å": 3.14, "bonded": "Al to 4 Al; C to 1 Al"}}, "at_the_top": {"bonds_to_the_slab_Å": {"Al1–Al(s)": [2.59, 2.68, 2.7, 2.74], "C2–Al(s)": [2.1]}, "own_bonds_Å": {"C2–C5": 1.53, "C9–C13": 1.53, "C13–C16": 1.5, "Al1–C17": 2.12, "C16–C17": 1.43, "Al1–C19": 2.28, "C17–C19": 1.46, "C19–C21": 1.41, "C16–C23": 1.41, "C21–C23": 1.41}, "bader_charge_e": -0.86, "bader_charges_e": {"Al1": 0.7, "C2": -0.69, "C5": 0.02, "C9": 0.03, "C13": 0.05, "C16": -0.06, "C17": -0.42, "C19": -0.28, "C21": -0.06, "C23": -0.09}, "work_function_eV": {"clean": 3.88, "with_it": 3.77}, "largest_move_of_a_slab_atom_Å": 0.45, "wavenumbers_cm-1": "22i 30 39 47 72 81 93 97 129 153 156 179 190 216 227 241 294 384 406 435 504 566 593 616 728 749 770 797 831 858 861 900 928 970 982 992 1042 1047 1056 1064 1138 1176 1194 1203 1235 1293 1336 1350 1359 1365 1387 1391 1412 1421 1434 1442 1449 1470 2760 2852 2880 2901 2935 2938 2946 2958 3002 3011 3094 3111 3117 3130", "structure_Å": "Al1 0.00 0.00 1.90; C2 -2.16 1.44 2.36; H3 -2.53 2.49 2.31; H4 -1.30 1.55 3.03; C5 -3.22 0.54 3.00; H6 -4.22 0.72 2.56; H7 -3.00 -0.53 2.86; H8 -3.33 0.73 4.08; C9 -1.01 -3.49 4.15; H10 -1.80 -2.86 3.70; H11 -0.98 -3.27 5.22; H12 -1.32 -4.54 4.01; C13 0.33 -3.23 3.48; H14 0.23 -3.46 2.39; H15 1.09 -3.93 3.86; C16 0.85 -1.83 3.63; C17 0.08 -0.66 3.91; H18 -0.92 -0.65 4.34; C19 0.99 0.48 3.89; H20 0.75 1.49 4.21; C21 2.27 -0.02 3.59; H22 3.17 0.59 3.46; C23 2.18 -1.41 3.41; H24 3.01 -2.07 3.13; Al(s) -1.22 -1.50 0.04; Al(s) 0.94 1.69 0.02; Al(s) -1.86 1.21 0.29; Al(s) 1.52 -1.00 0.06"}}, "notes": ["Whatever has over nine atoms other than H is in a wider cell than the rest. Each energy is taken against its own cell's clean slab."], "doubts": ["Some of these results are doubtful; see the notes after them."], "notes_on_the_results": {"doubts": ["Al(C2H5)(EtCp)* has a ring that lies on the slab, and holds its Al by only one carbon, so it's well on the way to splitting."]}, "run_times": ["a search for a fragment's poses with the learned potential PET-MAD (168 atoms): 1,678 s on 16 vCPUs (AMD EPYC).", "a search for a step's saddles with the learned potential PET-MAD, 2 runs (168 atoms): 3,070 to 7,116 s each on 16 vCPUs (AMD EPYC, Intel Xeon).", "rev-vdW-DF2 search for a saddle and its ends in our DFT code, with the learned potential PET-MAD choosing the steps, 4 runs (168 atoms): 897 to 8,557 s each on 16 vCPUs (AMD EPYC, Intel Xeon).", "rev-vdW-DF2 relaxation of a slab in our DFT code (144 atoms): 128 s on 16 vCPUs (Intel Xeon).", "rev-vdW-DF2 single point on a slab in our DFT code, with a search for lower electronic states, 2 runs (144 atoms): 99 to 707 s each on 16 vCPUs (AMD EPYC, Intel Xeon).", "r²SCAN+rVV10 single point on a slab in our DFT code, with a search for lower electronic states, 2 runs (144 to 168 atoms): 380 to 772 s each on 16 vCPUs (Intel Xeon).", "optB88-vdW single point on a slab in our DFT code, with a search for lower electronic states, 2 runs (144 to 168 atoms): 102 to 353 s each on 16 vCPUs (AMD EPYC, Intel Xeon).", "RPBE single point on a slab in our DFT code, with a search for lower electronic states, 2 runs (144 to 168 atoms): 76 to 261 s each on 16 vCPUs (AMD EPYC, Intel Xeon).", "searches for saddles and their ends with a learned potential, and not DFT (168 atoms): 29 s on one shared H100.", "a run of our DFT code that needed more memory (168 atoms): 642 s on 16 vCPUs (AMD EPYC).", "rev-vdW-DF2 single point on a slab in our DFT code, with a search for lower electronic states (168 atoms): 332 s on 32 vCPUs (AMD EPYC).", "rev-vdW-DF2 force constants of an adsorbate by finite differences in our DFT code, 4 runs (168 atoms): 1,419 to 1,887 s each on 16 vCPUs (AMD EPYC, Intel Xeon)."]}